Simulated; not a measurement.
{"formula": "LaSb5O12", "space_group": "R-3m", "property": "surface energy and band edges", "of": {"face": "(0 1 -1 2)", "terminations": ["2 O, with LaSb at 0.72 Å beneath it as cut", "SbO3, with O at 0.90 Å beneath it as cut"]}, "method": {"name": "r²SCAN on a slab, with HSE06 for the band edges that are marked so", "program": "dft", "known_error": "In our tests on ten faces, ionisation energies were on average 0.4 eV off in HSE06 and 0.8 in r²SCAN, and up to 1.1 and 1.7 too low (MgO), and seven faces' affinities 0.3 and 0.4 eV off on average, and up to 0.9 and 1.2; the surface energy is untested."}, "notes": ["The band edges are the crystal's own, and leave out the face's states in the gap, which either side may hold.", "The cut breaks 7.9 La–O (2.68 to 2.72 Å) and 5.9 Sb–O (1.98 Å) bonds per nm², for the two new faces together.", "The slab's two sides differ, so its energy and stress are their means, and any pair of numbers is in the order of the terminations.", "The slab is bare and stoichiometric. A learned potential (PET-OMat) chose its cut and starting positions, from which r²SCAN relaxed it, with its middle held. A reconstruction may have been missed.", "The values leave out spin–orbit coupling.", "The remaining notes are on the crystal's structure and ground state.", "The gap in r²SCAN is typically 20 to 30% too narrow, by our tests."], "caution": "Some of these results are doubtful; see the notes after them.", "structure": {"cell": {"a": 7.306, "c": 16.551}, "sites": [["La", "3a", 0, 0, 0], ["Sb", "6c", 0, 0, 0.3476], ["Sb", "9d", 0.5, 0, 0.5], ["O", "18h", 0.1247, 0.8753, 0.1338], ["O", "18h", 0.1316, 0.8684, 0.7167]], "relaxed_in": "r²SCAN", "starting_structure": "a measured one from the Crystallography Open Database", "slab": {"atoms": 72, "thickness_A": 20.1, "surface_cell": {"a": 6.95, "b": 7.31, "gamma": 90.0}}}, "values": {"mean_surface_energy_J_per_m2": 1.01, "ionisation_energy_eV": [6.94, 7.11], "electron_affinity_eV": [3.02, 3.2], "ionisation_energy_hse06_eV": [7.45, 7.62], "electron_affinity_hse06_eV": [2.75, 2.92], "filled_surface_states_above_valence_top_eV": 1.01, "empty_surface_states_below_conduction_bottom_eV": 0.4, "mean_tensile_surface_stress_averaged_over_directions_N_per_m": -0.2, "outer_atoms_move_out_from_slab_middle_A": [{"O": {"least": -0.81, "greatest": 0.04}}, {"Sb": 0.03, "O": {"least": 0.09, "greatest": 0.43}}]}, "ground_state": {"method": "r²SCAN", "program": "dft", "energy_above_hull_meV_per_atom": 0, "magnetic_order": "none"}, "notes_on_the_results": {"notes": ["Relaxing forms new Sb–O bonds of 1.98 Å in place of severed ones.", "It moves O atoms by up to 2.4 Å, so the values are of a face that has rearranged, and may no longer end as it was cut.", "The surface stress isn't converged with thickness: a thinner slab gives 0.3 N/m."]}, "run_times": {"this_property": ["The learned potential PET-OMat, first guess at the structure, which DFT may not use (18 atoms): 9 s on 4 vCPUs (Intel Xeon).", "The learned potential PET-OMat, screening and relaxations of candidate slabs, 4 runs (at most 128 atoms): from 3.0 min (1 face) to 7.3 min (12 faces) on 16 vCPUs, summing to 18 min.", "r²SCAN single point, 18 runs: from 10 s (36 atoms, 30 k-points) to 5.2 min (90 atoms, 48 k-points, cell with vacuum) on 16 vCPUs (AMD EPYC), summing to 18 min.", "r²SCAN single point, 6 runs: from 13 s (18 atoms, 45 k-points) to 2.2 min (54 atoms, 9 k-points, cell with vacuum) on 4 vCPUs (AMD EPYC), summing to 4.2 min.", "r²SCAN relaxation in a fixed cell, 6 runs (cell with vacuum): from 46 s (54 atoms, 6 k-points, 7 steps) to 2.4 min (108 atoms, 6 k-points, 6 steps) on 16 vCPUs (AMD EPYC), summing to 8.9 min.", "r²SCAN single point with band energies, 3 runs (cell with vacuum): from 97 s (72 atoms, 9 k-points, bands at 20 k-points) to 2.7 min (108 atoms, 6 k-points, bands at 14 k-points) on 16 vCPUs (AMD EPYC), summing to 6.0 min.", "r²SCAN single point with band energies (18 atoms, 3×3×3 k-mesh, bands at 1 k-point): 9 s on 4 vCPUs (AMD EPYC).", "HSE06 single point with band energies (18 atoms, 3×3×3 k-mesh, bands at 5 k-points): 26 s on 16 vCPUs (AMD EPYC).", "HSE06 single point, 3 runs (cell with vacuum): from 19 min (72 atoms, 2 k-points) to 76 min (54 atoms, 4 k-points) on 16 vCPUs (AMD EPYC), summing to 1.9 h.", "Together these used 44 vCPU-hours.", "These runs were for 6 cuts of its faces together."]}}